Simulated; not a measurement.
{"formula": "SrPd2GaAs", "space_group": "P4/nmm", "property": "relaxed structure and formation energy", "method": {"name": "r²SCAN", "program": "dft", "known_error": "On compounds other than oxides and halides in our tests, it missed measured formation enthalpies by 0.06 eV per atom and volumes by 1.6% on average. Its competing phases and elements may have used any of our builds. Put on one zero, their energies agreed within 0.13 meV per atom in nine of ten, but about one magnetic run in fifty ended in another state."}, "notes": ["A learned potential took the relaxation's first steps, and DFT finished it. No distortion of lower symmetry was looked for, except any that an order of spins or orbitals brings, so the crystal may be unstable against one.", "The hull is built from a list of measured and predicted phases of these elements, in the same method. Most of those were relaxed by a learned potential and then loosely by DFT, which in a few left the potential's cell as it was.", "In our tests the cohesive energies of 22 transition metals missed by 0.4 eV per atom on average, and a compound carries its elements' errors in proportion.", "The states at the Fermi level are averaged over about 0.1 eV.", "A label such as Pd1 counts that element's sites, in the structure's order.", "Our list of phases has no other structure of this formula, so none was compared."], "structure": {"origin_choice": 2, "cell": {"a": 4.33, "c": 10.542}, "sites": [["Sr", "2c", 0.25, 0.25, 0.2421], ["Pd", "2a", 0.75, 0.25, 0], ["Pd", "2c", 0.25, 0.25, 0.6282], ["Ga", "2b", 0.75, 0.25, 0.5], ["As", "2c", 0.25, 0.25, 0.8678]], "relaxed_in": "r²SCAN", "before_relaxation": {"source": "a calculated one from the Open Quantum Materials Database", "space_group": "P4/nmm", "origin_choice": 2, "cell": {"a": 4.395, "c": 10.506}, "sites": [["Sr", "2c", 0.25, 0.25, 0.2431], ["Pd", "2a", 0.75, 0.25, 0], ["Pd", "2c", 0.25, 0.25, 0.6276], ["Ga", "2b", 0.75, 0.25, 0.5], ["As", "2c", 0.25, 0.25, 0.8689]]}}, "values": {"formation_energy_eV_per_atom": -0.814, "energy_above_hull_meV_per_atom": 97, "cohesive_energy_eV_per_atom": 3.95, "band_gap_eV": 0.0, "states_at_fermi_level_per_eV_per_atom": 0.63, "unenhanced_sommerfeld_coefficient_mJ_per_K2_per_mol_of_atoms": 1.5, "density_g_per_cm3": 7.48, "volume_Å3_per_atom": 19.76, "magnetic_order": "none", "dimensions_of_bonding": 3, "is_polar": false, "nearest_neighbours_Å": {"Pd–As": 2.53, "Pd–Ga": 2.55, "Sr–As": 3.27}, "neighbours": {"Sr": "4 As at 3.27 Å and 8 Pd at 3.35 Å [1 more As at 3.95 Å]", "Pd1": "4 As at 2.57 Å, 4 Pd at 3.06 Å and 4 Sr at 3.35 Å [PdAs₄ tetrahedron, angles 107 to 114°]", "Pd2": "1 As at 2.53 Å and 4 Ga at 2.55 Å", "Ga": "4 Pd at 2.55 Å and 4 Ga at 3.06 Å", "As": "5 Pd (1 at 2.53 and 4 at 2.57 Å) and 4 Sr at 3.27 Å"}, "shortest_distances_of_other_pairs_Å": {"Sr–Ga": 3.48}, "lowest_mixture_of_other_formulas": [{"formula": "SrPdAs", "space_group": "I4_1md", "share_of_atoms": 0.6, "formation_energy_eV_per_atom": -1.082, "structure_is_from": "OQMD"}, {"formula": "PdGa", "space_group": "P2_13", "share_of_atoms": 0.4, "formation_energy_eV_per_atom": -0.656, "structure_is_from": "the Materials Project"}], "energy_above_that_mixture_meV_per_atom": 97}, "notes_on_the_results": {"notes": ["Through its 4 As, Sr shares edges with 4 Sr and 4 Pd, and corners with 4 Sr (Sr–As–Sr 139°) and 12 Pd. Through its 4 As, Pd1 shares edges with 4 Sr and 4 Pd, and corners with 8 Sr and 8 Pd (Pd–As–Pd 114 to 123°). Through its 1 As, Pd2 shares corners with 4 Sr and 4 Pd (Pd–As–Pd 123°). That count leaves out Ga.", "The formation energy is relative to fcc Sr (ferromagnetic in r²SCAN, unlike the real metal; the moments lower that metal by about 8 meV per Sr atom), fcc Pd (ferromagnetic in r²SCAN, unlike the real metal; the moments lower that metal by about 10 meV per Pd atom), α-Ga and black As (not its usual form).", "No lower state came from starting with parallel or opposed spins."]}, "run_times": {"relaxation_and_ground_state": ["The learned potential PET-MAD, first guess at the structure, which DFT may not use (10 atoms): 9 s on 4 vCPUs (Intel Xeon).", "r²SCAN single point, 9 runs (10 atoms): from 6 s (196 k-points, light settings) to 23 s (432 k-points) on 4 vCPUs (AMD EPYC), summing to 1.8 min.", "r²SCAN single point, 3 runs (20 atoms, spin-polarised, light settings): from 7 s (98 k-points) to 37 s (100 k-points) on 16 vCPUs (AMD EPYC), summing to 56 s.", "r²SCAN relaxation (10 atoms, 196 k-points, 5 steps): 5 s on 16 vCPUs (AMD EPYC).", "r²SCAN single point with band energies (10 atoms, 256 k-points, bands at 115 k-points): 6 s on 16 vCPUs (AMD EPYC).", "Together these used 25 vCPU-minutes."]}}